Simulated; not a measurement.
{"formula": "KMnP", "space_group": "P4/nmm", "property": "electric field gradients and quadrupole couplings", "method": {"name": "r²SCAN+rVV10", "program": "dft", "known_error": "In our tests on 74 crystals, none a known magnet or with a U, 83 quadrupole couplings lay typically 10% from the measured ones, but small ones can be far off, and in four salts with nearly degenerate d orbitals Fe's Mössbauer splittings were mostly 1.6 to 3 times too large."}, "notes": ["The gradients are for atoms at rest. Vzz is the tensor's principal value of largest size. A coupling is the size of eQVzz/h, for the isotope's tabulated quadrupole moment Q (Stone, IAEA, INDC(NDS)-0833, 2021).", "The gradients are those of the magnetic state, whose order, uneven filling of the orbitals or slight distortion can give a site a gradient or an asymmetry that the structure's symmetry forbids. Where it makes a site's atoms differ, the largest is given. An NQR line leaves out the hyperfine field of that order, which would split it.", "The remaining notes are on the crystal's structure and ground state.", "Without a U, the gap in r²SCAN+rVV10 of a compound with moments on an open d shell can be several times too narrow.", "r²SCAN+rVV10 can choose the wrong magnetic order, or give one to a crystal that really has none."], "caution": "The crystal's structure or ground state is in some doubt; see the notes after the results.", "values": {"sites": {"K": {"Vzz_1e21_V_per_m2": -0.085, "asymmetry": 0.0, "isotope": "39K", "quadrupole_coupling_size_MHz": 0.124, "highest_NQR_line_MHz": 0.062}, "Mn": {"Vzz_1e21_V_per_m2": 2.82, "asymmetry": 0.0, "Vzz_axis": "along c", "isotope": "55Mn", "quadrupole_coupling_size_MHz": 22.5, "highest_NQR_line_MHz": 6.74}, "P": {"Vzz_1e21_V_per_m2": -0.129, "asymmetry": 0.0}}}, "structure": {"origin_choice": 2, "cell": {"a": 4.192, "c": 7.607}, "sites": [["K", "2c", 0.25, 0.25, 0.3561], ["Mn", "2a", 0.75, 0.25, 0], ["P", "2c", 0.25, 0.25, 0.8235]], "relaxed_in": "r²SCAN+rVV10", "starting_structure": "a calculated one from the Materials Project"}, "ground_state": {"method": "r²SCAN+rVV10", "program": "dft", "energy_above_hull_meV_per_atom": 0, "magnetic_order": "antiferromagnetic"}, "notes_on_the_results": {"notes": ["By Löwdin's projections, Mn's d orbitals hold 5.53 electrons, and dxy + dx²−y² − (dxz + dyz)/2 − dz² is +0.06, with z along the axis of Vzz. These counts move charge from anions to cations, so they compare only between sites with like neighbours, and to about 0.03 electron. A positive imbalance makes Vzz more positive, but uneven p orbitals, which aren't counted, often outweigh it.", "The remaining notes are on the crystal's structure and ground state.", "The crystal's relaxation moved far from the starting structure.", "The crystal's strongest bonds, judged by their lengths, formed layers before its relaxation, and now form a three-dimensional network."]}, "run_times": {"this_property": ["r²SCAN+rVV10 single point with electric field gradients (12 atoms, 128 k-points, spin-polarised): 33 s on 4 vCPUs (AMD EPYC).", "r²SCAN+rVV10 single point (12 atoms, 128 k-points, spin-polarised): 36 s on 4 vCPUs (AMD EPYC).", "Together these used 4.6 vCPU-minutes."]}}